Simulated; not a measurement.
{"formula": "FeW(PO4)2", "space_group": "P2_1/m", "property": "orbital make-up of the electronic states", "method": {"name": "r²SCAN+U (U = 2.5 eV on Fe and 3 eV on W), with Löwdin's projections of the states", "program": "our DFT code", "known_error": "In our tests on eleven compounds of Cr to Ni, VASP's U, which acts on other orbitals than our DFT code's, gave the d states 1 to 9 points more of the valence edge, in one made the lowest empty state another band's, and moved the d states' centre up by up to 0.4 eV and the anion's p down by up to 0.6 in the five where those were compared, while another choice of orbitals often changes a share by 10 to 60% of itself."}, "notes": ["Our DFT code projects the states on free atoms' orbitals, made orthogonal by Löwdin's method, and our own script averages over energy, so counts and shares are approximate.", "A shell's centre is the mean energy of the middle 80% of its filled states, over all its element's atoms, and its marks are the means around their 10% and 90% points. Its count includes its share of the bonds, so a formally empty shell has one too.", "What a shell has below the lowest energy that is counted, as in the 2s bands of N, O and F, is left out, so its count can be short.", "Energies are from the valence-band top, and states are counted down to −12 eV. A shell may have gaps between its marks, so its centre is a mean and needn't be a level. Weight in a distant band can pull a mark far out, and the centre too.", "The U lowers the filled states of the shell that it acts on and raises the empty ones, so these figures depend on its size.", "The shares of the highest filled and the lowest empty state are means over any states that are degenerate with them. Those within 0.3 eV can differ, since a flatter band nearby can outweigh that state.", "The rest of the states lies in shells that aren't named, such as most elements' outer s, or in no orbital, as between the atoms. Most metals' empty p shells aren't projected on, so their neighbours' counts and shares take in part of that weight.", "These states are calculated without spin–orbit coupling, which would split W 5d.", "The remaining notes are on the crystal's structure and ground state.", "The gap in r²SCAN+U may be too narrow, but a U on Mo or W can also open a gap in a crystal that is really a metal.", "The magnetic orders were compared without spin–orbit coupling, which is strong on W, and can change which is lowest.", "r²SCAN+U can choose the wrong magnetic order, or give one to a crystal that really has none."], "caution": "The crystal's structure or ground state is in some doubt; see the notes after the results.", "values": {"filled_shells": {"Fe 3d": {"electrons_per_atom": 6.2, "centre_eV": -3.41, "lower_mark_eV": -6.3, "upper_mark_eV": -0.5}, "W 5d": {"electrons_per_atom": 3.5, "centre_eV": -4.4, "lower_mark_eV": -8.6, "upper_mark_eV": -0.6}, "P 3p": {"electrons_per_atom": 1.0, "centre_eV": -7.24, "lower_mark_eV": -8.4, "upper_mark_eV": -4.1}, "O 2p": {"electrons_per_atom": 5.0, "centre_eV": -5.09, "lower_mark_eV": -8.5, "upper_mark_eV": -2.5}}, "shares_within_0.3_eV_of_the_valence_band_top_percent": {"Fe 3d": 69, "O 2p": 17, "W 5d": 12, "the rest": 1}, "shares_within_0.3_eV_of_the_conduction_band_bottom_percent": {"W 5d": 73, "O 2p": 16, "Fe 3d": 3, "P 3p": 2, "the rest": 6}, "shares_of_the_highest_filled_state_percent": {"Fe 3d": 57, "O 2p": 23, "W 5d": 18, "the rest": 2}, "shares_of_the_lowest_empty_state_percent": {"W 5d": 74, "O 2p": 12, "Fe 3d": 4, "P 3p": 3, "the rest": 6}}, "structure": {"cell": {"a": 4.902, "b": 5.916, "c": 9.954, "beta": 92.96}, "sites": [["Fe", "2e", 0.0671, 0.25, 0.2253], ["W", "2e", 0.4234, 0.25, 0.7203], ["P", "2e", 0.6093, 0.25, 0.4151], ["P", "2e", 0.8638, 0.25, 0.9089], ["O", "2e", 0.1603, 0.25, 0.8732], ["O", "2e", 0.304, 0.25, 0.3924], ["O", "2e", 0.6943, 0.25, 0.5638], ["O", "2e", 0.8385, 0.25, 0.0582], ["O", "4f", 0.2562, 0.5441, 0.6583], ["O", "4f", 0.2992, 0.5519, 0.1642]], "relaxed_in": "r²SCAN+U (U = 2.5 eV on Fe and 3 eV on W)", "starting_structure": "a calculated one from the Materials Project"}, "ground_state": {"method": "r²SCAN+U", "program": "our DFT code", "energy_above_hull_meV_per_atom": 54, "magnetic_order": "antiferromagnetic"}, "notes_on_the_results": {"notes": ["The remaining notes are on the crystal's structure and ground state.", "The lowest calculated mixture of competing phases rests on the fitted energy of W, with which that metal's compounds are usually off by 0.1 eV for each of its atoms, and seldom by over 0.3. Alloys and other metal-rich compounds of W are left out in r²SCAN+U, and one of them might lower the mixture.", "The electrons with a U may settle in several states, and this is the lowest that a search found in this cell."]}, "run_times": {"this_property": ["Our DFT code, r²SCAN+U single point with density of states (24 atoms, 75 k-points, 720-point k-mesh for the density of states, spin-polarised): 4.0 min on 16 vCPUs (AMD EPYC)."]}}